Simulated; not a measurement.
{"formula": "KInS2", "space_group": "C2/c", "property": "an insulator's quasiparticle gap, as photoemission measures it", "method": {"name": "G₀W₀, starting from the crystal as relaxed in r²SCAN+rVV10", "program": "dft", "settings": {"start": "r²SCAN"}, "as_run": ["G₀W₀ from r²SCAN, by the DFT code, on the structure that r²SCAN+rVV10 relaxed in the DFT code, with the screening's full dependence on frequency and without spin–orbit coupling or phonons."], "by_quantity": ["band gap, least direct gap: G₀W₀ from r²SCAN"], "in_general": "One step of many-body perturbation theory corrects a starting functional's band edges for screened exchange and correlation. Excitons, phonons and spin–orbit coupling, which usually lower absorption edges, are left out. Started from r²SCAN it averaged 0.1 eV above 24 simple solids' measured gaps, and started from HSE06 0.3, scattering by 0.2. From r²SCAN, shallow filled d levels left gaps too narrow, by 1.4 eV in CuCl and 0.5 in ZnO, probably partly because our basis is incomplete. The DFT code calculates the quasiparticle levels. Our own scripts extrapolate them in plane waves and k-points, interpolate the corrections onto the crystal's denser bands, and for heavy atoms may estimate spin–orbit coupling from its effect in r²SCAN."}, "notes": ["G₀W₀ from r²SCAN, by the DFT code, on the structure that r²SCAN+rVV10 relaxed in the DFT code, with the screening's full dependence on frequency and without spin–orbit coupling or phonons."], "structure": {"cell": {"a": 10.991, "b": 10.99, "c": 14.999, "beta": 101.72}, "sites": [["K", "8f", 0.0412, 0.1966, 0.3819], ["K", "8f", 0.2089, 0.4506, 0.1195], ["In", "8f", 0.0992, 0.1827, 0.6549], ["In", "8f", 0.1497, 0.4309, 0.8479], ["S", "4e", 0, 0.4336, 0.25], ["S", "4e", 0, 0.9536, 0.25], ["S", "8f", 0.0443, 0.3146, 0.9494], ["S", "8f", 0.2008, 0.0627, 0.5522], ["S", "8f", 0.2387, 0.1959, 0.2447]], "relaxed_in": "r²SCAN+rVV10", "starting_structure": "a measured one from the Crystallography Open Database"}, "values": {"band_gap_by_G₀W₀_from_r²SCAN_in_eV": 3.91, "least_direct_gap_by_G₀W₀_from_r²SCAN_in_eV": 3.91, "excess_of_the_least_direct_gap_over_the_band_gap_by_G₀W₀_from_r²SCAN_in_eV": 0}, "notes_on_the_results": {"notes": ["Band gap by G₀W₀: 3.91 eV, direct, at Γ. Other k-points, in another valley or along a flat band, lie so near an edge in energy that whether the gap is direct is too close to tell. Taken at face value, the valence band is 0.04 eV lower at a point near k = (0.25, 0.17, −0.5) than at Γ. Here k is in the reciprocal axes of the conventional cell.", "In r²SCAN without rVV10, G₀W₀'s two edge states lie 2.71 eV apart. With bare exact exchange in place of r²SCAN's exchange and correlation they would lie 9.3 eV apart, so screening takes back 5.4 eV. The quasiparticles' weights Z are 0.77 at the top and 0.81 at the bottom.", "Convergence: 9 k-points, with the screening and the empty bands cut off at 100 eV, give an unconverged 3.83 eV. Extrapolating the mesh, from 4 and 9 points, changes that by +0.01 eV. Extrapolating the basis, by runs with harder PAW files and cutoffs of up to 260 eV on a coarser mesh, and by a remainder that is fitted to higher cutoffs in small cells, changes it by +0.08 eV. The numerical error is about ±0.05 eV, mostly from the basis.", "Spin–orbit coupling changes r²SCAN's gap by under 0.02 eV."], "on_the_method": {"caveats": ["The numerical error is about ±0.05 eV, mostly from the basis."], "uncertainty_of_the_calculation": {"band gap": "0.05 eV"}}}, "run_times": {"this_calculation": ["G₀W₀@r²SCAN quasiparticle energies with their ground state, 2 runs (32 atoms): 33 s (1 k-point, 2,335 bands, 105 eV screening cutoff) and 60 s (4 k-points, 2,150 bands, 100 eV screening cutoff) on 16 vCPUs.", "G₀W₀@r²SCAN quasiparticle energies with their ground state, 3 runs (32 atoms): from 33 s (1 k-point, 4,437 bands, 165 eV screening cutoff) to 3.1 min (1 k-point, 8,612 bands, 260 eV screening cutoff) on 60 vCPUs (AMD EPYC), summing to 4.8 min.", "G₀W₀@r²SCAN quasiparticle energies with their ground state (32 atoms, 1 k-point, 2,150 bands, 100 eV screening cutoff): 65 s on 4 vCPUs (Intel Xeon).", "r²SCAN+rVV10 single point with band energies (32 atoms, 16 k-points, bands at 3 k-points): 7 s on 16 vCPUs (AMD EPYC).", "r²SCAN single point (32 atoms, 16 k-points): 29 s on 4 vCPUs (Intel Xeon).", "r²SCAN single point (32 atoms, 48 k-points): 11 s on 16 vCPUs (AMD EPYC).", "r²SCAN single point with band energies, 2 runs (32 atoms, 16 k-points): 7 s (bands at 5 k-points) and 29 s (bands at 51 k-points) on 16 vCPUs.", "r²SCAN+SOC single point with band energies (32 atoms, 16 k-points, with a search for the band edges over many further k-points): 32 s on 16 vCPUs (AMD EPYC).", "Together these used 5.7 vCPU-hours."]}}